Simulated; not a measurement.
{"formula": "YMnInS3", "space_group": "Cmcm", "property": "relaxed structure and formation energy", "method": {"name": "r²SCAN", "program": "dft", "known_error": "On compounds other than oxides and halides in our tests, it missed measured formation enthalpies by 0.06 eV per atom and volumes by 1.6% on average. Its competing phases and elements may have used any of our builds. Put on one zero, their energies agreed within 0.13 meV per atom in nine of ten, but about one magnetic run in fifty ended in another state."}, "notes": ["A learned potential took the relaxation's first steps, and DFT finished it. No distortion of lower symmetry was looked for, except any that an order of spins or orbitals brings, so the crystal may be unstable against one.", "The hull is built from a list of measured and predicted phases of these elements, in the same method. Most of those were relaxed by a learned potential and then loosely by DFT, which in a few left the potential's cell as it was.", "In our tests the cohesive energies of 22 transition metals missed by 0.4 eV per atom on average, and a compound carries its elements' errors in proportion.", "A label such as S1 counts that element's sites, in the structure's order.", "Our list of phases has no other structure of this formula, so none was compared.", "Its gap is called direct or indirect in the zone of the magnetic cell, which is twice as large as the crystal's primitive cell and folds its bands.", "r²SCAN can choose the wrong magnetic order, or give one to a crystal that really has none."], "caution": "Some of these results are doubtful; see the notes after them.", "structure": {"cell": {"a": 3.989, "b": 13.892, "c": 10.71}, "sites": [["Y", "4a", 0, 0, 0], ["Mn", "4c", 0, 0.4548, 0.25], ["In", "4c", 0, 0.7417, 0.25], ["S", "4c", 0, 0.0553, 0.25], ["S", "8f", 0, 0.3723, 0.0588]], "relaxed_in": "r²SCAN", "before_relaxation": {"source": "a calculated one from the Open Quantum Materials Database", "space_group": "Cmcm", "cell": {"a": 3.987, "b": 13.781, "c": 10.687}, "sites": [["Y", "4a", 0, 0, 0], ["Mn", "4c", 0, 0.4513, 0.25], ["In", "4c", 0, 0.7432, 0.25], ["S", "4c", 0, 0.0556, 0.25], ["S", "8f", 0, 0.37, 0.058]]}}, "values": {"formation_energy_eV_per_atom": -1.399, "energy_above_hull_meV_per_atom": 96, "cohesive_energy_eV_per_atom": 4.5, "band_gap_eV": 1.72, "gap_is_direct": false, "least_direct_gap_eV": 1.82, "density_g_per_cm3": 3.97, "volume_Å3_per_atom": 24.73, "magnetic_order": "antiferromagnetic", "kind_of_order_is_decided_in_this_method": true, "net_moment_μB_per_formula_unit": 0.0, "dimensions_of_bonding": 3, "is_polar": false, "nearest_neighbours_Å": {"Mn–S": 2.35, "Y–S": 2.74, "In–S": 3.27}, "neighbours": {"Y": "6 S (4 at 2.74 and 2 at 2.79 Å) [YS₆ octahedron, angles 87 to 93°]", "Mn": "4 S (2 at 2.35 and 2 at 2.43 Å), 4 Y at 3.40 Å and 2 In at 3.57 Å [MnS₄ tetrahedron, angles 106 to 122°]", "In": "8 S (2 at 3.27, 4 at 3.39 and 2 at 3.67 Å) and 2 Mn at 3.57 Å [1 more S at 4.36 Å]", "S1": "2 Mn at 2.43 Å (110° apart), 2 Y at 2.79 Å and 2 In at 3.27 Å", "S2": "1 Mn at 2.35 Å, 2 Y at 2.74 Å and 3 In (2 at 3.39 and 1 at 3.67 Å)"}, "shortest_distances_of_other_pairs_Å": {"Y–Y": 3.99, "Mn–Mn": 3.99, "In–In": 3.99}, "lowest_mixture_of_other_formulas": [{"formula": "Y2S3", "space_group": "Ia-3", "share_of_atoms": 0.417, "formation_energy_eV_per_atom": -2.408, "structure_is_by_analogy": true}, {"formula": "MnS", "space_group": "F-43m", "share_of_atoms": 0.333, "formation_energy_eV_per_atom": -1.12, "structure_is_from": "the Materials Project"}, {"formula": "InS", "space_group": "P6_3/mmc", "share_of_atoms": 0.167, "formation_energy_eV_per_atom": -0.707, "structure_is_by_analogy": true}, {"formula": "In", "share_of_atoms": 0.083}], "energy_above_that_mixture_meV_per_atom": 96}, "notes_on_the_results": {"notes": ["In a separate calculation of its elastic constants at 0 K, a strain lowered the structure's energy, so it came out mechanically unstable. These values are for it undistorted.", "Through its 6 S, Y shares edges with 2 Y, 4 Mn and 6 In, and corners with 2 Y (Y–S–Y 148°) and 4 In. Through its 4 S, Mn shares edges with 4 Y and 3 In, and corners with 2 Mn (Mn–S–Mn 110°) and 4 In. Through its 8 S, In shares faces with 2 In, edges with 6 Y, 3 Mn and 4 In, and corners with 4 Y and 4 Mn.", "The formation energy is relative to hcp Y (ferromagnetic in r²SCAN, unlike the real metal; the moments lower that metal by about 40 meV per Y atom), antiferromagnetic δ-Mn (lower in r²SCAN than its usual form), tetragonal In and orthorhombic S₈.", "The Y₂S₃ in the mixture lies 9 meV per atom below a measured form, which is in space group P2_1/m (COD 4030479).", "The MnS in the mixture lies 45 meV per atom below its usual form, which is in space group Fm-3m (COD 9008675).", "The InS in the mixture lies 5 meV per atom below a measured form, which is in space group Pnnm (COD 1540925).", "Without a U, the gap in r²SCAN of a compound with moments on an open d shell can be several times too narrow."]}, "run_times": {"relaxation_and_ground_state": ["The learned potential PET-OMat, first guess at the structure, which DFT may not use (12 atoms): 10 s on 4 vCPUs (AMD EPYC).", "r²SCAN single point, 4 runs (12 atoms, spin-polarised): from 13 s (48 k-points) to 20 s (80 k-points, light settings) on 4 vCPUs (AMD EPYC), summing to 67 s.", "r²SCAN single point, 8 runs (spin-polarised): from 11 s (12 atoms, 192 k-points) to 18 s (24 atoms, 48 k-points, light settings) on 16 vCPUs (AMD EPYC), summing to 1.8 min.", "r²SCAN relaxation, 4 runs (spin-polarised): from 13 s (12 atoms, 144 k-points, 2 steps) to 33 s (24 atoms, 20 k-points, 8 steps) on 16 vCPUs (AMD EPYC), summing to 97 s.", "r²SCAN single point with band energies, 3 runs (24 atoms, 72 k-points, spin-polarised): from 29 s (bands at 10 k-points) to 54 s (bands at 59 k-points) on 16 vCPUs (AMD EPYC), summing to 1.9 min.", "Together these used 90 vCPU-minutes."]}}